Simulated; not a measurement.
{"formula": "BaCuScTeSe2", "space_group": "Cmcm", "property": "Seebeck coefficient against doping and temperature", "of": {"carriers": "electrons"}, "method": {"name": "Boltzmann equation at a constant relaxation time, on r²SCAN's bands with spin–orbit coupling and without rVV10", "program": "The DFT code and BoltzTraP2 26.3.1", "known_error": "In our tests on 18 doped crystals with gaps under 1 eV in r²SCAN, it missed 76 measured coefficients by 24 μV/K in the median, and nine in ten by under 100. Our checks add no k-points between the lines that a note describes, so a value can occasionally be off by several times what they show, above all where many bands cross near an edge, as in a supercell."}, "notes": ["The undoped values hang on the gap, and the coefficient above all on the assumption that electrons and holes have the same relaxation time. At 300 K they hold only for a perfect crystal, since a real one's defects can outnumber so few carriers.", "Each mass is that of one parabolic band with as many electrons and the same conductivity or Seebeck coefficient. Those are of the electrons alone, and count the undoped crystal's own among them.", "The values without an axis are for grains of all orientations side by side.", "While one sign of carrier conducts, the coefficient depends on how the relaxation time changes with energy, and not on its length. The second set of values has scattering in proportion to the density of states, which in doped crystals missed measurements by more, nearly always falling short, and sometimes had the wrong sign.", "The highest power factor is sought among the dopings of 10¹⁷ to 10²¹ per cm³ that give the coefficient the carriers' own sign, and leave the Fermi level within 0.5 eV of the gap.", "Doping only moves the Fermi level in the static crystal's bands, which is crude at 10²¹ per cm³. Phonon drag and polarons are left out, and whether the crystal can be so doped or so heated isn't calculated.", "The remaining notes are on the crystal's structure and ground state.", "r²SCAN+rVV10 puts Cu's and Ag's filled d levels too high, so such a compound's gap is typically 0.6 to 1.1 eV too narrow, and can close."], "caution": "Some of these results are doubtful; see the notes after them.", "structure": {"cell": {"a": 4.112, "b": 14.274, "c": 10.663}, "sites": [["Ba", "4c", 0, 0.2315, 0.25], ["Cu", "4c", 0, 0.5319, 0.25], ["Sc", "4a", 0, 0, 0], ["Te", "4c", 0, 0.9221, 0.25], ["Se", "8f", 0, 0.3766, 0.5576]], "relaxed_in": "r²SCAN+rVV10", "starting_structure": "a calculated one from the Open Quantum Materials Database"}, "values": {"net_doping_per_cm3": [1e+18, 1e+19, 1e+20, 1e+21], "seebeck_coefficient_microvolt_per_K": {"300 K": [-485, -289, -117, -32], "600 K": [-368, -377, -193, -64], "900 K": [20, -278, -243, -93]}, "seebeck_coefficient_with_scattering_by_density_of_states_microvolt_per_K": {"300 K": [-440, -246, -80, -13], "600 K": [-214, -321, -140, -23], "900 K": [122, -160, -180, -36]}, "seebeck_coefficient_by_axis_microvolt_per_K": {"a": {"300 K": [-486, -290, -119, -37], "600 K": [-390, -383, -200, -72], "900 K": [-22, -304, -253, -100]}, "b": {"300 K": [-489, -293, -115, -3], "600 K": [-489, -367, -175, -16], "900 K": [-255, -352, -210, -35]}, "c": {"300 K": [-480, -285, -112, -22], "600 K": [-229, -364, -182, -48], "900 K": [198, -148, -227, -88]}}, "conductivity_over_relaxation_time_1e18_per_ohm_m_s": {"300 K": [0.037, 0.37, 3.6, 27], "600 K": [0.047, 0.35, 3.4, 27], "900 K": [0.31, 0.43, 3.1, 25]}, "conductivity_over_relaxation_time_by_axis_1e18_per_ohm_m_s": {"a": {"300 K": [0.072, 0.72, 7.0, 63], "600 K": [0.092, 0.7, 6.8, 61], "900 K": [0.59, 0.87, 6.6, 58]}, "b": {"300 K": [0.016, 0.16, 1.6, 7.0], "600 K": [0.018, 0.15, 1.4, 6.6], "900 K": [0.075, 0.15, 1.2, 6.0]}, "c": {"300 K": [0.022, 0.22, 2.0, 12], "600 K": [0.03, 0.19, 1.8, 12], "900 K": [0.26, 0.26, 1.6, 11]}}, "undoped_seebeck_coefficient_microvolt_per_K": {"300 K": 277, "600 K": 120, "900 K": 70}, "undoped_seebeck_coefficient_with_scattering_by_density_of_states_microvolt_per_K": {"300 K": 562, "600 K": 252, "900 K": 156}, "undoped_seebeck_coefficient_by_axis_microvolt_per_K": {"a": {"300 K": 237, "600 K": 87, "900 K": 29}, "b": {"300 K": -222, "600 K": -244, "900 K": -222}, "c": {"300 K": 516, "600 K": 299, "900 K": 236}}, "undoped_conductivity_over_relaxation_time_1e18_per_ohm_m_s": {"300 K": 0.0001, "600 K": 0.035, "900 K": 0.31}, "undoped_conductivity_over_relaxation_time_by_axis_1e18_per_ohm_m_s": {"a": {"300 K": 0.00019, "600 K": 0.066, "900 K": 0.6}, "b": {"300 K": 2.7e-05, "600 K": 0.0087, "900 K": 0.07}, "c": {"300 K": 8.7e-05, "600 K": 0.03, "900 K": 0.27}}, "undoped_carriers_of_each_sign_per_cm3": {"300 K": 960000000000000.0, "600 K": 3.8e+17, "900 K": 3.9e+18}, "fermi_level_above_the_conduction_band_bottom_eV": {"300 K": [-0.08, -0.02, 0.07, 0.32], "600 K": [-0.21, -0.1, 0.04, 0.31], "900 K": [-0.26, -0.19, 0.0, 0.29]}, "conductivity_mass_in_electron_masses": {"300 K": [0.77, 0.77, 0.79, 1.0], "600 K": [0.81, 0.81, 0.84, 1.1], "900 K": [0.88, 0.88, 0.9, 1.1]}, "seebeck_mass_in_electron_masses": {"300 K": [0.94, 0.94, 0.94, 1.1], "600 K": [0.96, 0.96, 0.97, 1.1], "900 K": [1.0, 1.0, 1.0, 1.1]}, "highest_power_factor_over_relaxation_time_1e10_W_per_m_K2_s": {"300 K": 4.9, "600 K": 14, "900 K": 24}, "doping_at_that_power_factor_per_cm3": {"300 K": 7e+19, "600 K": 3e+20, "900 K": 4e+20}, "seebeck_coefficient_at_that_power_factor_microvolt_per_K": {"300 K": -136, "600 K": -130, "900 K": -140}, "gap_of_these_bands_eV": 0.5}, "ground_state": {"method": "r²SCAN+rVV10", "program": "dft", "energy_above_hull_meV_per_atom": 40, "magnetic_order": "none"}, "notes_on_the_results": {"notes": ["The undoped crystal's own electrons and holes change the coefficient by 10 μV/K or more up to 10¹⁸ per cm³ at 600 K and up to 10¹⁹ at 900 K, and the second set's often at heavier doping and lower temperature too. Those values, of which some even have their sign reversed, hang on the gap, and on giving electrons and holes the same relaxation time. r²SCAN usually makes a gap too narrow. HSE06 gives these bands a gap of 0.93 eV.", "The bands have a gap of 0.50 eV, against a gap of 0.60 eV without spin–orbit coupling.", "Within 0.3 eV of their bottom, the conduction bands have minima at the zone-boundary point k = (0, 1, 0) (one valley). Here k is in the reciprocal axes of the conventional cell. Valleys with a barrier of under 15 meV between them count as one. Where two bands cross, the interpolation can make the crossing look like a valley.", "The sums count the calculated bands' states within 1.2 eV of the band edges, with BoltzTraP2's limit on the Fermi function's argument (fd._FD_XMAX) set to 60. For the second set, our script finds the mean squared velocity at each energy in bins of 0.005 meV, on up to eight randomly shifted k-meshes.", "BoltzTraP2 interpolated the bands from 382 k-points that symmetry leaves distinct, and misses further points near the edges by about 1 meV. The crystal's lattice planes lie up to 10.7 Å apart, so each k-point near a band edge was put on a line of 12 across the zone, at right angles to those planes. As a check, the sums were repeated with lines of half as many, and with a Fourier series that is smoother from one line to the next, each time with other random shifts. That changes the given tables of Seebeck coefficients and conductivities by 3% or less, with a coefficient's size taken as at least 86 μV/K and at most 500."]}, "run_times": {"this_property": ["r²SCAN single point, 2 runs (12 atoms): 13 s (48 k-points) and 22 s (144 k-points) on 4 vCPUs (AMD EPYC).", "r²SCAN single point with band energies (12 atoms, 96 k-points, bands at 99 k-points): 17 s on 16 vCPUs (AMD EPYC).", "r²SCAN single point with band energies (12 atoms, 96 k-points, bands at 8 k-points): 19 s on 4 vCPUs (AMD EPYC).", "r²SCAN+SOC single point with band energies, 3 runs (12 atoms, 81 k-points): from 43 s (bands at 34 k-points) to 77 s (bands at 102 k-points) on 16 vCPUs (Intel Xeon), summing to 2.9 min.", "r²SCAN+SOC single point with band energies (12 atoms, 81 k-points, bands at 205 k-points): 2.9 min on 16 vCPUs (Intel Xeon).", "BoltzTraP2, band interpolation and Boltzmann transport, 3 runs (12 atoms, 11 bands): from 11 s (296 irreducible k-points) to 12 s (382 irreducible k-points) on 4 vCPUs (AMD EPYC), summing to 35 s.", "BoltzTraP2, band interpolation and search for valleys (12 atoms, 11 bands, 183 irreducible k-points): 2 s on 4 vCPUs (AMD EPYC).", "Together these used 1.7 vCPU-hours."]}}